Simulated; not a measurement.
{"formula": "Ca2Au6In3", "space_group": "Cmmm", "property": "plasma frequency and Fermi velocity", "method": {"name": "r²SCAN", "program": "The DFT code and BoltzTraP2 26.3.1", "known_error": "In our tests on 28 metals, its plasma frequencies missed the measured ones by 13% in the median and were mostly too high, most of all in the magnets Fe and FeSn, at 1.7 and 2.6 times the measured."}, "notes": ["BoltzTraP2 interpolated the bands from 2556 irreducible k-points. The sums over the Fermi surface are at 300 K, without spin–orbit coupling. The plasma frequency is Drude's, unscreened. All electrons are taken to have one mean free path λ, which isn't calculated. Correlations that make electrons heavier are left out."], "structure": {"cell": {"a": 9.431, "b": 13.297, "c": 3.967}, "sites": [["Ca", "4g", 0.1981, 0, 0], ["Au", "4j", 0, 0.1095, 0.5], ["Au", "8q", 0.1971, 0.3445, 0.5], ["In", "2c", 0.5, 0, 0.5], ["In", "4i", 0, 0.2654, 0]], "relaxed_in": "r²SCAN", "starting_structure": "a calculated one from the Alexandria database"}, "values": {"plasma_frequency_eV": 5.54, "rms_fermi_velocity_1e5_m_per_s": 8.66, "resistivity_times_mean_free_path_1e-16_ohm_m2": 14.5, "lowest_plasma_frequency_eV": 5.34, "highest_plasma_frequency_eV": 5.72, "resistivity_times_mean_free_path_along_best_axis_1e-16_ohm_m2": 14.1, "resistivity_times_mean_free_path_along_worst_axis_1e-16_ohm_m2": 15.3}, "ground_state": {"method": "r²SCAN", "program": "dft", "energy_above_hull_meV_per_atom": 109, "magnetic_order": "none"}, "notes_on_the_results": {"notes": ["The plasma frequency is 5.72 eV along b, 5.57 along a and 5.34 along c, with a root mean square of 5.54. On their own k-mesh, these sums have 0.35 states per eV and atom at the Fermi level.", "The resistivity times λ is 14.1 × 10⁻¹⁶ Ω m² along b, 14.2 along a and 15.3 along c, with a harmonic mean of 14.5."]}, "run_times": {"this_property": ["r²SCAN single point with band energies, 12 runs (11 atoms, 168 k-points): from 12 s (bands at 63 k-points) to 67 s (bands at 852 k-points) on 16 vCPUs, summing to 7.1 min.", "BoltzTraP2, band interpolation and Boltzmann transport, 5 runs (11 atoms): from 12 s (6 bands, 63 irreducible k-points) to 70 s (7 bands, 2,556 irreducible k-points) on 4 vCPUs (AMD EPYC), summing to 2.2 min.", "Together these used 2.0 vCPU-hours."]}}